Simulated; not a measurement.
{"series": "recombinative desorption, as the reaction changes (crystal: Si₀.₇₅Ge₀.₂₅; face: (001)-2×1; cover of the other sites: H; site: the two atoms of one dimer)", "what_changes": "the reaction", "about": "These values are gathered from the members' own records, and the series may have further members that aren't given here. A pair of members is compared in the methods that have both. The methods disagree on it if two put it in opposite orders, each by more than any stated margin, and it's otherwise too close to tell if one is within that margin. Signs are counted likewise. A percentage is null where the mean size is within the margin. Agreement between methods doesn't show that they're right.", "quantities": [{"quantity": "the largest rise on the whole way from the reactants to the products, any desorption included, in eV", "methods_and_checks": ["Plane-wave PAW DFT on slabs in the DFT code, with no zero-point terms. A learned potential proposed the structures, r²SCAN+rVV10 converged them, and any other method is a single point on those. This sort of step missed our check against measurements. Against 6 measured barriers to the desorption of H₂ from Si, Ge and diamond, and of HCl and HBr from Ge, with zero-point terms added and the lowest of our mechanisms for each, r²SCAN+rVV10 was off by 0.33 eV on average (15% of their mean size), and too high in 4. On the same structures the error was 0.34 eV (15%) in HSE06-D3(BJ), 0.43 eV (19%) in rev-vdW-DF2, 0.49 eV (21%) in RPBE. Of 8 differences over 0.3 eV between those cases, r²SCAN+rVV10 had the right sign in 8, and was off by 0.63 eV (39%) on average. Most of the references rest on desorption peaks with an assumed prefactor, and are uncertain by about 15%. The largest misses, on diamond, are each for one mechanism. RPBE has no dispersion term, so can put a state that dispersion binds, as it does a large adsorbed molecule, far too high. The methods' agreement is therefore also counted without it. A value “on a cluster” is a hybrid's on the slab, corrected to the named method on a cluster that is cut from it, and so isn't independent of that hybrid's."], "members": [{"member": "Cl* + H* → HCl(g), at the two atoms of one dimer (Si–Cl and Si–H)", "note": "No saddle was found.", "r²SCAN+rVV10": 3.04, "CCSD(T) on a cluster": 3.01, "HSE06-D3(BJ)": 2.98, "rev-vdW-DF2": 2.77, "RPBE": 2.46, "ωB97M-V": 3.16}, {"member": "H* + H* → H₂(g), at the two atoms of one dimer (Si–H and Si–H)", "r²SCAN+rVV10": 2.68, "CCSD(T) on a cluster": 2.92, "HSE06-D3(BJ)": 2.64, "rev-vdW-DF2": 2.5, "RPBE": 2.52, "ωB97M-V": 2.91}], "agreement": {"margin": 0.03, "all methods but CCSD(T) on a cluster and RPBE": {"on_each_member's_sign": {"agree": 2, "disagree": 0}, "on_each_pair's_order": {"agree": 1, "disagree": 0}}, "all methods": {"on_each_member's_sign": {"agree": 2, "disagree": 0}, "on_each_pair's_order": {"agree": 0, "disagree": 1}}, "HSE06-D3(BJ) against r²SCAN+rVV10": {"on_each_member's_sign": {"agree": 2, "disagree": 0}, "on_each_pair's_order": {"agree": 1, "disagree": 0}, "mean_difference": -0.05, "mean_absolute_difference_as_percent_of_the_mean_size": 1.7, "mean_absolute_difference_in_changes_between_members_as_percent_of_their_mean_size": 5.6}, "rev-vdW-DF2 against r²SCAN+rVV10": {"on_each_member's_sign": {"agree": 2, "disagree": 0}, "on_each_pair's_order": {"agree": 1, "disagree": 0}, "mean_difference": -0.225, "mean_absolute_difference_as_percent_of_the_mean_size": 7.9, "mean_absolute_difference_in_changes_between_members_as_percent_of_their_mean_size": 25.0}, "ωB97M-V against r²SCAN+rVV10": {"on_each_member's_sign": {"agree": 2, "disagree": 0}, "on_each_pair's_order": {"agree": 1, "disagree": 0}, "mean_difference": 0.175, "mean_absolute_difference_as_percent_of_the_mean_size": 6.1, "mean_absolute_difference_in_changes_between_members_as_percent_of_their_mean_size": 30.6}, "CCSD(T) on a cluster against r²SCAN+rVV10": {"on_each_member's_sign": {"agree": 2, "disagree": 0}, "on_each_pair's_order": {"agree": 1, "disagree": 0}, "mean_difference": 0.105, "mean_absolute_difference_as_percent_of_the_mean_size": 4.7, "mean_absolute_difference_in_changes_between_members_as_percent_of_their_mean_size": 75.0}, "RPBE against r²SCAN+rVV10": {"on_each_member's_sign": {"agree": 2, "disagree": 0}, "on_each_pair's_order": {"agree": 0, "disagree": 1}, "mean_difference": -0.37, "mean_absolute_difference_as_percent_of_the_mean_size": 12.9, "mean_absolute_difference_in_changes_between_members_as_percent_of_their_mean_size": 116.7}}}, {"quantity": "the reaction energy, in eV", "methods_and_checks": ["Plane-wave PAW DFT on slabs in the DFT code, with no zero-point terms. A learned potential proposed the structures, r²SCAN+rVV10 converged them, and any other method is a single point on those. This sort of step missed our check against measurements. Against 6 measured barriers to the desorption of H₂ from Si, Ge and diamond, and of HCl and HBr from Ge, with zero-point terms added and the lowest of our mechanisms for each, r²SCAN+rVV10 was off by 0.33 eV on average (15% of their mean size), and too high in 4. On the same structures the error was 0.34 eV (15%) in HSE06-D3(BJ), 0.43 eV (19%) in rev-vdW-DF2, 0.49 eV (21%) in RPBE. Of 8 differences over 0.3 eV between those cases, r²SCAN+rVV10 had the right sign in 8, and was off by 0.63 eV (39%) on average. Most of the references rest on desorption peaks with an assumed prefactor, and are uncertain by about 15%. The largest misses, on diamond, are each for one mechanism. RPBE has no dispersion term, so can put a state that dispersion binds, as it does a large adsorbed molecule, far too high. The methods' agreement is therefore also counted without it. A value “on a cluster” is a hybrid's on the slab, corrected to the named method on a cluster that is cut from it, and so isn't independent of that hybrid's."], "members": [{"member": "Cl* + H* → HCl(g), at the two atoms of one dimer (Si–Cl and Si–H)", "r²SCAN+rVV10": 3.04, "CCSD(T) on a cluster": 3.01, "HSE06-D3(BJ)": 2.98, "rev-vdW-DF2": 2.77, "RPBE": 2.46, "ωB97M-V": 3.16}, {"member": "H* + H* → H₂(g), at the two atoms of one dimer (Si–H and Si–H)", "r²SCAN+rVV10": 2.18, "CCSD(T) on a cluster": 2.23, "HSE06-D3(BJ)": 2.15, "rev-vdW-DF2": 1.91, "RPBE": 1.8, "ωB97M-V": 2.35}], "agreement": {"margin": 0.03, "all methods but CCSD(T) on a cluster and RPBE": {"on_each_member's_sign": {"agree": 2, "disagree": 0}, "on_each_pair's_order": {"agree": 1, "disagree": 0}}, "all methods": {"on_each_member's_sign": {"agree": 2, "disagree": 0}, "on_each_pair's_order": {"agree": 1, "disagree": 0}}, "HSE06-D3(BJ) against r²SCAN+rVV10": {"on_each_member's_sign": {"agree": 2, "disagree": 0}, "on_each_pair's_order": {"agree": 1, "disagree": 0}, "mean_difference": -0.045, "mean_absolute_difference_as_percent_of_the_mean_size": 1.7, "mean_absolute_difference_in_changes_between_members_as_percent_of_their_mean_size": 3.5}, "rev-vdW-DF2 against r²SCAN+rVV10": {"on_each_member's_sign": {"agree": 2, "disagree": 0}, "on_each_pair's_order": {"agree": 1, "disagree": 0}, "mean_difference": -0.27, "mean_absolute_difference_as_percent_of_the_mean_size": 10.3, "mean_absolute_difference_in_changes_between_members_as_percent_of_their_mean_size": 0.0}, "ωB97M-V against r²SCAN+rVV10": {"on_each_member's_sign": {"agree": 2, "disagree": 0}, "on_each_pair's_order": {"agree": 1, "disagree": 0}, "mean_difference": 0.145, "mean_absolute_difference_as_percent_of_the_mean_size": 5.6, "mean_absolute_difference_in_changes_between_members_as_percent_of_their_mean_size": 5.8}, "CCSD(T) on a cluster against r²SCAN+rVV10": {"on_each_member's_sign": {"agree": 2, "disagree": 0}, "on_each_pair's_order": {"agree": 1, "disagree": 0}, "mean_difference": 0.01, "mean_absolute_difference_as_percent_of_the_mean_size": 1.5, "mean_absolute_difference_in_changes_between_members_as_percent_of_their_mean_size": 9.3}, "RPBE against r²SCAN+rVV10": {"on_each_member's_sign": {"agree": 2, "disagree": 0}, "on_each_pair's_order": {"agree": 1, "disagree": 0}, "mean_difference": -0.48, "mean_absolute_difference_as_percent_of_the_mean_size": 18.4, "mean_absolute_difference_in_changes_between_members_as_percent_of_their_mean_size": 23.3}}}]}